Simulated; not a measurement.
{"formula": "Sc3Rh4Ga2", "space_group": "P-3m1", "property": "electric field gradients and quadrupole couplings", "method": {"name": "r²SCAN", "program": "dft", "known_error": "In our tests on 74 crystals, 83 quadrupole couplings of various elements lay typically 10% from the measured ones, and within 25% four times in five, though small ones can be far off."}, "notes": ["The gradients are for atoms at rest. Vzz is the tensor's principal value of largest size. A coupling is the size of eQVzz/h, for the isotope's tabulated quadrupole moment Q (Stone, IAEA, INDC(NDS)-0833, 2021). A site's number counts its element's sites in the structure's order."], "structure": {"cell": {"a": 4.4, "c": 8.373}, "sites": [["Sc", "1a", 0, 0, 0], ["Sc", "2d", "1/3", "2/3", 0.4153], ["Rh", "2c", 0, 0, 0.3217], ["Rh", "2d", "1/3", "2/3", 0.1045], ["Ga", "2d", "1/3", "2/3", 0.7856]], "relaxed_in": "r²SCAN", "starting_structure": "a calculated one from the Alexandria database"}, "values": {"sites": {"Sc1": {"Vzz_1e21_V_per_m2": 0.14, "asymmetry": 0.0, "isotope": "45Sc", "quadrupole_coupling_size_MHz": 0.724, "highest_NQR_line_MHz": 0.155}, "Sc2": {"Vzz_1e21_V_per_m2": -0.44, "asymmetry": 0.0, "isotope": "45Sc", "quadrupole_coupling_size_MHz": 2.35, "highest_NQR_line_MHz": 0.504}, "Rh1": {"Vzz_1e21_V_per_m2": -4.9, "asymmetry": 0.0}, "Rh2": {"Vzz_1e21_V_per_m2": 2.05, "asymmetry": 0.0}, "Ga": {"Vzz_1e21_V_per_m2": 1.64, "asymmetry": 0.0, "Vzz_axis": "along c (towards a neighbouring Rh)", "isotope": "69Ga", "quadrupole_coupling_size_MHz": 6.76, "highest_NQR_line_MHz": 3.38}}}, "ground_state": {"method": "r²SCAN", "program": "dft", "energy_above_hull_meV_per_atom": 86, "magnetic_order": "none"}, "notes_on_the_results": {"notes": ["By Löwdin's projections, Ga's p orbital along the axis of Vzz holds 0.84 electrons, and the two across it 0.85 each on average. These counts move charge from anions to cations, so they compare only between sites with like neighbours, and to about 0.03 electron. In our tests an imbalance of under 0.2 electron followed the gradient poorly.", "At Sc1, Sc2, Rh1 and Rh2, a coarser mesh of k-points may change the gradient by up to a quarter, or by 0.04 × 10²¹ V/m² where it is small."]}, "run_times": {"this_property": ["r²SCAN single point with electric field gradients, 2 runs (9 atoms): 10 s (1,800 k-points) and 11 s (3,630 k-points) on 16 vCPUs (AMD EPYC).", "r²SCAN single point (9 atoms, 726 k-points): 25 s on 4 vCPUs (AMD EPYC).", "Together these used 7.3 vCPU-minutes."]}}